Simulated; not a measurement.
{"formula": "ZnCr2Se4", "space_group": "Fd-3m", "property": "relaxed structure and ground state", "method": {"name": "PBE", "program": "dft", "in_general": "The crystal is relaxed with density functional theory in a plane-wave PAW code, using PBE, a GGA functional, with spin. DFT starts from a learned potential's guess (PET-MAD or PET-OMat) where that lies near the starting structure, and from the starting structure too where the guess goes far. A few collinear magnetic orders are tried wherever a moment survives, and the relaxation keeps the starting symmetry unless such an order lowers it. All this is at 0 K, for perfectly ordered crystals, without zero-point energy, spin–orbit coupling, a Hubbard U or long-range dispersion forces."}, "values": {"volume_Å3_per_atom": 21.2, "density_g_per_cm3": 5.43, "formation_energy_eV_per_atom": -0.592, "band_gap_eV": 0.1, "least_direct_gap_eV": 0.21, "magnetic_order": "ferromagnetic", "net_spin_moment_μB_per_formula_unit": 6.0, "largest_atomic_spin_moment_μB": 2.82}, "structure": {"origin_choice": 2, "cell": {"a": 10.588}, "sites": [["Zn", "8a", 0.125, 0.125, 0.125], ["Cr", "16d", 0.5, 0.5, 0.5], ["Se", "32e", 0.2605, 0.2605, 0.2605]], "relaxed_in": "PBE", "starting_structure": "a calculated one from the Materials Project", "before_relaxation": {"space_group": "Fd-3m", "origin_choice": 2, "cell": {"a": 10.542}, "sites": [["Zn", "8a", 0.125, 0.125, 0.125], ["Cr", "16d", 0.5, 0.5, 0.5], ["Se", "32e", 0.2596, 0.2596, 0.2596]]}}, "notes_on_the_results": {"notes": ["Relaxed ZnCr₂Se₄: space group Fd-3m, 14 atoms in the primitive cell, 21.20 Å³ per atom, 5.43 g/cm³", "Neighbours: Zn has 4 Se at 2.48 Å [ZnSe₄ tetrahedron]. Cr has 6 Se at 2.54 Å [CrSe₆ octahedron, angles 85 to 95°]. Se has 1 Zn at 2.48 Å and 3 Cr at 2.54 Å. The shortest Cr–Cr distance is 3.74 Å.", "Formation energy: −0.592 eV per atom, from hcp Zn (space group P6_3/mmc), antiferromagnetic bcc Cr (space group Im-3m) and trigonal Se (space group P3_121).", "Magnetism: ferromagnetic, with a net moment of 6.00 μB per formula unit (μ₀M = 0.471 T). The moments within atomic spheres, whose radii are about 0.4 of each atom's shortest bond and so grow with it, are Cr 2.82, Se −0.07 μB.", "This is the lowest state found from six collinear starts. On the structure relaxed from parallel spins, rougher runs with fewer k-points give the states these energies in meV per Cr, by the share of Cr–Cr pairs that are opposed: parallel, 0; 1/4 at 3.74 Å and half at 6.48 Å, +5.4; 1/3 at 3.74 Å and 2/3 at 6.48 Å, +5.8; 2/3 at 3.74 Å and 1/3 at 6.48 Å, +26. With each relaxed and with the full k-points, the best other state lies 3.3 meV per Cr higher. The gap depends on that small lead: on the k-points of the final runs in PBE, the opposed order at +3.3 meV per Cr has a gap about 0.6 eV wider than this one's. The list leaves out further states, from +38 up.", "Band gap (PBE): 0.10 eV, from the top of the valence bands at a point near k = (0.35, 0.35, 0) in the majority spin to the bottom of the conduction bands at Γ in the other. At their nearest, the two edges' k-points lie 0.30 Å⁻¹ apart. The least direct gap within one spin is 0.21 eV, at Γ. Here k is in the reciprocal axes of the conventional cell."]}, "run_times": {"this_calculation": ["PBE single point, 9 runs: from 5 s (14 atoms, 4×4×4 k-mesh, spin-polarised, light settings) to 29 s (28 atoms, 32 k-points, spin-polarised, light settings) on 4 vCPUs, summing to 2.1 min.", "PBE single point (28 atoms, 64 k-points, spin-polarised): 20 s on 16 vCPUs (Intel Xeon).", "PBE relaxation, 2 runs (spin-polarised, 5 steps): 9 s (14 atoms, 5×5×5 k-mesh) and 19 s (28 atoms, 32 k-points) on 16 vCPUs (Intel Xeon).", "PBE single point with band energies, 3 runs (14 atoms, 128 k-points, spin-polarised): from 15 s (bands at 9 k-points) to 20 s (bands at 33 k-points) on 4 vCPUs (Intel Xeon), summing to 52 s.", "Together these used 25 vCPU-minutes."]}}